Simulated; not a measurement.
{"formula": "BaAg2S2", "space_group": "P-3m1", "property": "core-level shift in X-ray photoemission", "of": {"line": "Ba 3d", "reference": "barium, in space group 229"}, "method": {"name": "r²SCAN without spin–orbit coupling, with a core electron taken out of one atom in a supercell of 45 atoms, and the valence electrons relaxed (ΔSCF). Our own script subtracts the reference crystal's result", "program": "VASP 6.6.1, with our DFT code and pydefect 0.10.1 for a charged supercell's images", "known_error": "In our tests on 31 lines of mostly covalent crystals with a gap and no oxygen or halogen, it missed the measured shifts by 0.3 eV on average, usually too high, and by about 0.9 in diamond, AlN and ZnS, while in ionic oxides most shifts were about 1 eV too high."}, "notes": ["The hole leaves the supercell charged. The screening part includes a correction of +0.31 eV for its periodic images, with the electrons' permittivity of 6.3 to 6.5 that our DFT code gives in r²SCAN.", "Counted from the valence band's top, as the known error's measurements of such crystals are too, a shift tells as much of that top as of the atom's charge. Counted from the Fermi level, as most spectra are, the line would lie higher by up to that top's real distance from the conduction band. The top is r²SCAN's, whose error differs between kinds of state, so a small shift between two crystals with unlike tops may be the functional's.", "A positive shift is a higher binding energy than the reference's. The initial-state part is from the level's depth in the ground state, and the screening part is positive where the hole is screened less well than in the reference. Satellites, vibrations and surfaces are left out.", "The level's depth is from the crystal's own cell, and the screening part from two runs of the supercell with the same settings, with the hole and without. There the hole's atom is a species of its own, and the others may have softer PAW files.", "The reference was calculated at its measured structure.", "The remaining notes are on the crystal's structure and ground state.", "A real form can lie above another if it is made at high pressure or temperature. DFT can also misrank two forms, as r²SCAN puts rutile above anatase, and hcp Co above bcc.", "r²SCAN puts Cu's and Ag's filled d levels too high, so such a compound's gap is typically 0.6 to 1.1 eV too narrow, and can close."], "caution": "The crystal's structure or ground state is in some doubt; see the notes after the results.", "values": {"binding_energy_from_the_valence_band_top_eV": 779.27, "binding_energy_shift_eV": -1.23, "initial_state_part_eV": -2.51, "screening_part_eV": 1.27, "counted_from": "the valence band's top", "reference_counted_from": "the Fermi level"}, "structure": {"cell": {"a": 4.385, "c": 7.241}, "sites": [["Ag", "2d", "1/3", "2/3", 0.3764], ["Ba", "1a", 0, 0, 0], ["S", "2d", "1/3", "2/3", 0.7441]], "relaxed_in": "r²SCAN", "starting_structure": "a measured one from the Crystallography Open Database"}, "ground_state": {"method": "r²SCAN", "program": "our DFT code", "energy_above_hull_meV_per_atom": 26, "magnetic_order": "none"}, "notes_on_the_results": {"notes": ["The remaining notes are on the crystal's structure and ground state.", "The crystal lies 26 meV per atom above another structure of this formula, one from our own calculations in space group R-3."]}, "run_times": {"this_property": ["Our DFT code, r²SCAN DFPT permittivity and Born charges with their ground state (5 atoms, 196 k-points, 196-point k-mesh for the density and further k-points of its own for the field's response): 28 s on 4 vCPUs (Intel Xeon).", "pydefect, image-charge correction: 2 s on 4 vCPUs (AMD EPYC).", "Its runs, timed or not, include those on its reference."]}}